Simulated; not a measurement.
{"formula": "Tl2MoO2F4", "space_group": "Ama2", "property": "electric field gradients and quadrupole couplings", "method": {"name": "r²SCAN", "program": "dft", "known_error": "In our tests on 74 crystals, 83 quadrupole couplings of various elements lay typically 10% from the measured ones, and within 25% four times in five, though small ones can be far off."}, "notes": ["The gradients are for atoms at rest. Vzz is the tensor's principal value of largest size. A coupling is the size of eQVzz/h, for the isotope's tabulated quadrupole moment Q (Stone, IAEA, INDC(NDS)-0833, 2021). A site's number counts its element's sites in the structure's order.", "Spin–orbit coupling is left out, which can move the gradients at and beside Tl. In our tests it moved some heavy elements' by next to nothing, and Bi's in Bi₂Se₃ by over half.", "We haven't compared a gradient at Tl1 and Tl2 with measurement, so the known error doesn't cover it.", "The remaining notes are on the crystal's structure and ground state.", "In a wide-gap oxide of Ti, V, Nb, Ta, Mo or W, the gap in r²SCAN is typically 0 to 15% below the measured edge of absorption, by our tests."], "values": {"sites": {"Tl1": {"Vzz_1e21_V_per_m2": 2.31, "asymmetry": 0.03}, "Tl2": {"Vzz_1e21_V_per_m2": -2.77, "asymmetry": 0.13}, "Mo": {"Vzz_1e21_V_per_m2": 10.9, "asymmetry": 0.54, "isotope": "95Mo", "quadrupole_coupling_size_MHz": 5.78, "highest_NQR_line_MHz": 1.65}, "O": {"Vzz_1e21_V_per_m2": 5.5, "asymmetry": 0.22, "Vzz_axis": "at 82° to its shortest bond (to Mo)", "isotope": "17O", "quadrupole_coupling_size_MHz": 3.41, "highest_NQR_line_MHz": 1.01}, "F1": {"Vzz_1e21_V_per_m2": 7.99, "asymmetry": 0.37}, "F2": {"Vzz_1e21_V_per_m2": 9.3, "asymmetry": 0.19}, "F3": {"Vzz_1e21_V_per_m2": 6.1, "asymmetry": 0.36}}}, "structure": {"cell": {"a": 6.79, "b": 14.496, "c": 6.152}, "sites": [["Tl", "4b", 0.25, 0.0597, 0], ["Tl", "4b", 0.25, 0.2377, 0.485], ["Mo", "4b", 0.25, 0.3823, 0.9925], ["O", "8c", 0.0538, 0.3773, 0.1686], ["F", "4b", 0.25, 0.0105, 0.4376], ["F", "4b", 0.25, 0.248, 0.9466], ["F", "8c", 0.0615, 0.3742, 0.7281]], "relaxed_in": "r²SCAN", "starting_structure": "a guess, made by putting other elements into another crystal's structure, and relaxing or resizing it with learned potentials"}, "ground_state": {"method": "r²SCAN", "program": "dft", "energy_above_hull_meV_per_atom": 0, "magnetic_order": "none"}, "notes_on_the_results": {"notes": ["By Löwdin's projections, O's p orbital along the axis of Vzz holds 1.47 electrons, and the two across it 1.59 each on average. These counts move charge from anions to cations, so they compare only between sites with like neighbours, and to about 0.03 electron. In our tests an imbalance of under 0.2 electron followed the gradient poorly."]}, "run_times": {"this_property": ["r²SCAN single point with electric field gradients (18 atoms, 144 k-points): 83 s on 4 vCPUs (Intel Xeon).", "r²SCAN single point (18 atoms, 144 k-points): 1.7 min on 4 vCPUs (Intel Xeon).", "Together these used 12 vCPU-minutes."]}}